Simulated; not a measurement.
{"formula": "AgCd2InS4", "space_group": "I-42m", "property": "self-trapping of a carrier as a small polaron", "of": {"carrier": "hole"}, "method": {"name": "r²SCAN+rVV10 supercell at one k-point, searched from several distortions in PBEsol, with the carrier's self-interaction avoided by taking its energy from an orbital of the distorted, neutral cell and its forces from a run with a twentieth of it", "program": "VASP 6.6.1, with our DFT code for the permittivities", "known_error": "In 34 cases in oxides and halides, of which only three were free holes, it agreed with measurement on whether a carrier traps itself."}, "notes": ["A starting distortion around a single atom was calculated for S and Ag, and for no other element.", "The remaining notes are on the crystal's structure and ground state.", "r²SCAN+rVV10 puts Cu's and Ag's filled d levels too high, so such a compound's gap is typically 0.6 to 1.1 eV too narrow, and can close."], "structure": {"cell": {"a": 5.864, "c": 11.463}, "sites": [["Ag", "2a", 0, 0, 0], ["Cd", "4d", 0, 0.5, 0.25], ["In", "2b", 0, 0, 0.5], ["S", "8i", 0.2444, 0.2444, 0.377]], "relaxed_in": "r²SCAN+rVV10", "starting_structure": "a calculated one from the Alexandria database"}, "values": {"trapping_energy_eV": 0.0}, "ground_state": {"method": "r²SCAN+rVV10", "program": "our DFT code", "energy_above_hull_meV_per_atom": 5, "magnetic_order": "none"}, "notes_on_the_results": {"notes": ["The supercell has 48 atoms, and its images lie 10.9 Å apart. In that cell, at one mean-value k-point, away from Γ, VASP relaxed four starting distortions with PBEsol, in which none bound the hole, and then the likeliest of them with r²SCAN+rVV10. In r²SCAN+rVV10, at that k-point, the undistorted cell's highest filled orbital is 57% on S, 34% on Ag and 7% on Cd, counting only what lies within spheres about the atoms.", "No self-trapped hole was found. From the likeliest starting structure it spread too far to count as localised in both functionals, even when the forces that it exerts on the atoms were artificially increased. So the trapping energy is given as 0. A large polaron, wider than the cell, isn't ruled out."]}, "run_times": {"this_property": ["Our DFT code, r²SCAN single point, 2 runs (8 atoms): 9 s (75 k-points) and 10 s (200 k-points) on 4 vCPUs (AMD EPYC).", "Our DFT code, r²SCAN single point with band energies, 2 runs (8 atoms, 75 k-points): 7 s (bands at 3 k-points) and 15 s (bands at 49 k-points) on 4 vCPUs (AMD EPYC).", "Our DFT code, r²SCAN DFPT Γ-point phonons, permittivity and Born charges with their ground state (8 atoms, 147 k-points, 8×8×8 k-mesh for the density and further k-points of its own for the field's response): 71 s on 16 vCPUs (AMD EPYC)."]}}